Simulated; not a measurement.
{"formula": "Sc2Hf2N3", "space_group": "C2/m", "property": "Bader charges", "method": {"name": "r²SCAN, with Bader's analysis of the density", "program": "our DFT code", "known_error": "In our tests on over 100 crystals, our DFT code's and VASP's mean charges of an element differed by 0.01 e in the median, and by about 0.3 e at most, in perchlorates, where our DFT code's match a calculation with all the electrons."}, "notes": ["Sites are numbered by element in the order of the structure's list, and are given only where an element's atoms differ by 0.05 e or more.", "A Bader charge is not an oxidation state: in a salt it's usually smaller, and in an alloy it also counts how the atoms share the space.", "Our own script averages the atoms' charges, and gives any maximum of the density on a bond between two like atoms of a non-metal or metalloid to those atoms.", "Electrons between the atoms, as in an electride, count as an atom's unless the density has a maximum there.", "The values leave out spin–orbit coupling."], "values": {"mean_charges_e": {"Sc": 1.52, "Hf": 1.51, "N": -2.02}, "charges_of_unlike_sites_e": {"N1": -2.06, "N2": -2.0}, "mean_basin_volumes_Å3": {"Sc": 10.9, "Hf": 15.7, "N": 13.1}}, "structure": {"cell": {"a": 10.658, "b": 3.199, "c": 5.526, "beta": 100.64}, "sites": [["Sc", "4i", 0.1354, 0, 0.3691], ["Hf", "4i", 0.3754, 0, 0.1148], ["N", "2a", 0, 0, 0], ["N", "4i", 0.2479, 0, 0.7549]], "relaxed_in": "r²SCAN", "starting_structure": "a calculated one from the Alexandria database"}, "ground_state": {"method": "r²SCAN", "program": "our DFT code", "energy_above_hull_meV_per_atom": 71, "magnetic_order": "none"}, "run_times": {"this_property": ["Our DFT code, r²SCAN single point with Bader charges (7 atoms, 972 k-points): 9 s on 16 vCPUs (AMD EPYC)."]}}